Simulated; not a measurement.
{"formula": "La2RuP", "space_group": "Amm2", "property": "electric field gradients and quadrupole couplings", "method": {"name": "r²SCAN", "program": "dft", "known_error": "In our tests on 74 crystals, 83 quadrupole couplings of various elements lay typically 10% from the measured ones, and within 25% four times in five, though small ones can be far off."}, "notes": ["The gradients are for atoms at rest. Vzz is the tensor's principal value of largest size. A coupling is the size of eQVzz/h, for the isotope's tabulated quadrupole moment Q (Stone, IAEA, INDC(NDS)-0833, 2021). A site's number counts its element's sites in the structure's order."], "caution": "Some of these results are doubtful; see the notes after them.", "values": {"sites": {"La1": {"Vzz_1e21_V_per_m2": 6.45, "asymmetry": 0.2, "Vzz_axis": "along c (towards a neighbouring Ru)", "isotope": "139La", "quadrupole_coupling_size_MHz": 32.1, "highest_NQR_line_MHz": 6.85}, "La2": {"Vzz_1e21_V_per_m2": 12.1, "asymmetry": 0.75, "Vzz_axis": "along a", "isotope": "139La", "quadrupole_coupling_size_MHz": 60.2, "highest_NQR_line_MHz": 12.1}, "Ru": {"Vzz_1e21_V_per_m2": 7.3, "asymmetry": 0.79, "isotope": "101Ru", "quadrupole_coupling_size_MHz": 81.2, "highest_NQR_line_MHz": 22.2}, "P": {"Vzz_1e21_V_per_m2": -2.49, "asymmetry": 0.55}}}, "structure": {"cell": {"a": 4.186, "b": 4.235, "c": 10.844}, "sites": [["La", "2a", 0, 0, 0], ["La", "2b", 0.5, 0, 0.2736], ["Ru", "2a", 0, 0, 0.7022], ["P", "2b", 0.5, 0, 0.5718]], "relaxed_in": "r²SCAN", "starting_structure": "a calculated one from the Alexandria database"}, "ground_state": {"method": "r²SCAN", "program": "dft", "energy_above_hull_meV_per_atom": 118, "magnetic_order": "none"}, "notes_on_the_results": {"notes": ["At Ru and P, a coarser mesh of k-points may change the gradient by up to a quarter, or by 0.04 × 10²¹ V/m² where it is small."]}, "run_times": {"this_property": ["r²SCAN single point with electric field gradients, 2 runs (4 atoms): 17 s (4,000 k-points) and 48 s (10,752 k-points) on 16 vCPUs (AMD EPYC)."]}}